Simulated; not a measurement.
{"formula": "Pd5Pt2In2", "space_group": "C2/m", "property": "Bader charges", "method": {"name": "r²SCAN, with Bader's analysis of the density", "program": "our DFT code", "known_error": "In our tests on over 100 crystals, our DFT code's and VASP's mean charges of an element differed by 0.01 e in the median, and by about 0.3 e at most, in perchlorates, where our DFT code's match a calculation with all the electrons."}, "notes": ["Sites are numbered by element in the order of the structure's list, and are given only where an element's atoms differ by 0.05 e or more.", "A Bader charge is not an oxidation state: in a salt it's usually smaller, and in an alloy it also counts how the atoms share the space.", "Our own script averages the atoms' charges, and gives any maximum of the density on a bond between two like atoms of a non-metal or metalloid to those atoms.", "Electrons between the atoms, as in an electride, count as an atom's unless the density has a maximum there.", "The values leave out spin–orbit coupling."], "structure": {"cell": {"a": 11.424, "b": 4.08, "c": 6.473, "beta": 107.29}, "sites": [["Pd", "2a", 0, 0, 0], ["Pd", "4i", 0.114, 0, 0.6629], ["Pd", "4i", 0.4407, 0, 0.6599], ["Pt", "4i", 0.3384, 0, 0.0057], ["In", "4i", 0.2178, 0, 0.311]], "relaxed_in": "r²SCAN", "starting_structure": "a calculated one from the Alexandria database"}, "values": {"mean_charges_e": {"Pd": -0.17, "Pt": -0.44, "In": 0.88}, "charges_of_unlike_sites_e": {"Pd1": -0.11, "Pd2": -0.18, "Pd3": -0.2}, "mean_basin_volumes_Å3": {"Pd": 16.0, "Pt": 17.9, "In": 14.2}}, "ground_state": {"method": "r²SCAN", "program": "our DFT code", "energy_above_hull_meV_per_atom": 74, "magnetic_order": "none"}, "run_times": {"this_property": ["Our DFT code, r²SCAN single point with Bader charges (9 atoms, 672 k-points): 18 s on 16 vCPUs (Intel Xeon)."]}}